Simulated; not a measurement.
{"material": "amorphous SiO₂/largely crystalline HfO₂ with an oxide layer of 50% Cs and 50% Nb", "family": "dipole layers between amorphous silica and largely crystalline hafnia", "design": {"dopant": "Cs", "codopant": "Nb", "share": 50}, "added_cations_1e14_per_cm2": {"Cs": 3.63, "Nb": 3.63}, "method": "Learned potentials made this structure. NEP89 quenched the two films, and PET-MAD relaxed them, and then, with every mass set to 25 u, melted the middle of the stack at 5000 K, held it at 3200 K for 4.5 ps, cooled it to 1400 K in 9 ps and then to 100 K, and relaxed it. r²SCAN at 500 eV (PAW, Γ point, dipole correction) then relaxed it for up to 12 steps, towards 0.12 eV/Å. Atoms tagged 0 stayed where the potentials put them, and those tagged 2 moved as one body. The undoped stacks' and crystalline oxides' values were calculated beforehand in the DFT code, with the same PAW files. A threshold shift is the vacuum step of a blank, which is the same stack with a layer of HfO₂, less this stack's.", "check_against_measurements": "This method missed its check: for six elements, differences between mean shifts were 0.32 V off, where 0.25 was allowed and predicting no change gives 0.44. That supports a large change's direction, and not its size. The other quantities are unchecked. No measured shift was compared for Cs. No measured shift was compared for Nb.", "limits": "There is no silicon channel, gate metal or fixed charge, and the layer was put at the interface by hand. The potentials have no explicit long-range electrostatics. PET-MAD's energies favour large dipoles more than r²SCAN's do, so it probably exaggerates differences between layers. The slab's free faces can set its gap. The melt's height is fixed by an assumed volume for each oxide, which the added thickness mostly repeats.", "note": "This is one small glass. Its step scatters from glass to glass by 0.6 to 1.2 V, depending on the layer, so only the mean of many is a prediction. A state's shares are as the DFT code divides it among the atoms, and another division would give other shares.", "zero_of_the_shifts": "The blank only adds HfO₂ to HfO₂, which should shift nothing, yet its vacuum step lies 0.26 ± 0.05 V from that of the stack with no layer, for an unknown cause. So the zero of these shifts is unsure by about that much, and those from the blank were mostly more negative than the measured ones.", "threshold_shift_of_all_cells_V": {"mean": -1.12, "standard_error": 0.103, "cells": 126, "mean_from_the_stack_with_no_layer": -0.86}, "r2SCAN": {"vacuum_step_hafnia_less_silica_eV": -1.226, "slab_gap_eV": 3.421, "highest_filled_state_shares": {"O": 0.95, "Si": 0.05, "Hf": 0.0, "Cs": 0.0, "Nb": 0.0}, "lowest_empty_state_shares": {"O": 0.33, "Si": 0.0, "Hf": 0.03, "Cs": 0.0, "Nb": 0.63}, "threshold_shift_V": -0.777, "largest_force_left_eV_per_angstrom": 0.078, "dopants": {"Cs": {"effective_coordination_number": 6.6, "oxygen_bond_angstrom": 3.084, "share_of_its_oxygens_on_Si": 0.6, "share_of_its_oxygens_on_Hf": 0.28}, "Nb": {"effective_coordination_number": 4.28, "oxygen_bond_angstrom": 1.903, "share_of_its_oxygens_on_Si": 0.18, "share_of_its_oxygens_on_Hf": 0.59}}, "Si_O_Si_bridges": 47, "oxygens_on_one_Si": 3, "O_O_bonds": 0}, "structure_from_the_learned_potentials": {"cell_angstrom": [10.5, 10.5, 31.0], "elements": "O O Si O Si Si Si O O O O Si O O O O O O O Si O Si O Si O Si Si O O Si O Si O O O O O Si O O Si O Si Si O O Si O O O O Si Si O O O Si O Si O O O O O O O O Si O Si Si O Hf O O Hf O Hf O O Hf O Hf O O O O O Hf Hf O O Hf O O O O Hf O O Hf O O O O O O O Hf Hf O O O O Hf O Hf O Hf Hf O O Hf Hf Hf O O Hf O O Hf O Hf O O O O Hf O Hf O O O O O O Cs O Nb Nb Cs O O O O Nb O O O Nb O Cs Cs O", "tags": "01110001101101101001010101101101101111000100010111111011000110001001110122111111122221211221121121211211112212212122222112221121222221112211212111111111111111111111", "positions_angstrom": [[1.367, 3.552, 9.339], [1.4, 5.189, 11.448], [6.76, 5.046, 9.872], [4.621, 4.76, 12.943], [2.68, 0.043, 7.544], [1.785, 3.06, 7.842], [7.221, 2.867, 6.228], [5.385, 10.015, 12.996], [9.474, 0.345, 10.638], [1.906, 1.447, 7.776], [7.424, 1.127, 13.821], [4.346, 8.817, 12.548], [5.672, 4.278, 8.931], [0.898, 8.934, 14.796], [4.984, 7.394, 12.994], [3.459, 10.0, 8.89], [2.555, 3.118, 13.69], [0.466, 3.497, 6.917], [2.461, 7.602, 8.869], [1.147, 2.213, 13.355], [6.526, 1.433, 5.826], [0.951, 7.319, 15.11], [8.234, 2.994, 7.58], [7.987, 10.281, 10.647], [9.153, 5.465, 6.85], [5.534, 6.006, 12.377], [8.512, 2.273, 14.411], [6.089, 9.77, 7.06], [6.86, 0.78, 11.309], [6.174, 0.951, 12.744], [8.081, 5.749, 9.168], [10.152, 9.202, 11.037], [0.876, 2.591, 11.804], [5.876, 3.805, 6.44], [2.998, 9.095, 13.379], [0.068, 7.516, 11.351], [5.767, 6.037, 10.772], [1.7, 3.69, 10.901], [10.291, 7.312, 8.163], [7.688, 7.738, 7.638], [4.943, 3.433, 7.751], [8.359, 2.301, 15.992], [8.811, 6.591, 7.971], [9.366, 3.856, 6.697], [3.839, 0.305, 6.396], [3.918, 8.63, 11.018], [5.399, 0.698, 6.793], [3.284, 3.342, 11.188], [9.495, 5.284, 12.34], [7.016, 5.842, 13.04], [2.334, 6.93, 15.858], [0.329, 6.195, 12.169], [8.035, 4.685, 12.478], [5.242, 8.067, 8.85], [7.428, 4.126, 11.071], [1.75, 0.799, 13.896], [3.756, 8.474, 9.422], [8.5, 3.417, 5.308], [6.584, 8.789, 8.228], [5.028, 2.133, 12.894], [0.82, 6.517, 13.706], [1.533, 9.385, 7.247], [3.312, 3.668, 7.541], [7.314, 9.8, 9.277], [8.479, 8.875, 11.401], [0.505, 9.265, 9.64], [5.182, 1.82, 7.983], [1.52, 9.734, 13.533], [10.166, 2.262, 14.091], [3.888, 3.318, 12.696], [1.046, 8.33, 8.426], [0.534, 9.763, 12.31], [8.433, 9.564, 24.158], [4.935, 0.499, 25.685], [6.578, 4.37, 20.198], [1.462, 0.099, 20.483], [1.424, 9.293, 22.059], [4.871, 5.422, 20.459], [8.436, 9.227, 22.005], [4.922, 9.336, 21.95], [10.184, 2.636, 21.547], [10.18, 5.432, 23.876], [1.428, 4.312, 24.162], [3.183, 0.176, 23.873], [3.181, 5.423, 23.867], [3.113, 1.32, 19.958], [10.183, 0.181, 23.865], [4.91, 4.067, 22.05], [1.502, 5.309, 20.375], [6.683, 6.899, 25.258], [1.431, 0.498, 25.686], [10.177, 7.092, 16.097], [4.862, 0.135, 20.255], [1.428, 2.94, 25.636], [8.275, 0.431, 18.157], [6.197, 6.931, 19.664], [4.928, 2.941, 25.64], [8.54, 5.07, 19.984], [3.18, 2.897, 23.68], [8.399, 1.491, 21.571], [6.68, 2.731, 21.485], [8.43, 5.751, 25.692], [5.741, 2.421, 17.117], [10.346, 4.075, 20.088], [1.394, 6.781, 21.788], [1.458, 1.512, 21.911], [10.181, 8.154, 23.679], [6.682, 8.153, 23.675], [6.684, 7.965, 21.526], [10.182, 6.902, 25.264], [4.932, 5.75, 25.681], [4.903, 6.794, 21.888], [10.183, 2.905, 23.678], [4.471, 7.17, 17.739], [3.183, 6.896, 25.255], [3.182, 8.149, 23.671], [10.183, 1.648, 25.26], [6.684, 0.18, 23.868], [6.683, 1.646, 25.263], [3.21, 2.677, 21.564], [10.228, 9.302, 20.119], [8.433, 0.498, 25.686], [1.432, 9.563, 24.157], [3.182, 1.646, 25.264], [10.097, 7.888, 21.561], [1.471, 4.033, 22.023], [8.431, 8.193, 25.631], [3.148, 7.98, 21.579], [4.931, 8.191, 25.629], [8.434, 2.94, 25.633], [4.931, 4.308, 24.161], [6.683, 5.428, 23.87], [8.432, 4.315, 24.163], [3.243, 4.142, 20.122], [6.739, 9.415, 20.089], [8.33, 6.719, 21.376], [1.434, 8.192, 25.63], [4.933, 9.562, 24.157], [4.96, 1.565, 21.761], [8.557, 0.056, 20.116], [1.434, 5.75, 25.687], [8.482, 3.988, 21.927], [6.677, 2.901, 23.682], [5.071, 9.886, 18.285], [1.237, 8.218, 18.059], [10.361, 1.294, 19.94], [0.528, 2.824, 17.373], [8.348, 8.379, 18.262], [2.595, 6.987, 17.806], [9.769, 7.315, 18.021], [8.195, 8.598, 14.305], [6.452, 8.217, 16.436], [3.138, 6.663, 19.929], [1.691, 5.424, 18.188], [8.728, 5.793, 18.041], [6.114, 8.352, 18.166], [6.491, 1.531, 19.75], [7.971, 3.593, 13.652], [3.117, 9.347, 20.114], [7.356, 2.059, 17.817], [8.275, 3.378, 18.686], [6.067, 5.161, 16.017], [4.083, 0.411, 15.889], [10.303, 6.619, 19.832]]}, "structure_after_r2SCAN": {"cell_angstrom": [10.5, 10.5, 31.0], "elements": "O O Si O Si Si Si O O O O Si O O O O O O O Si O Si O Si O Si Si O O Si O Si O O O O O Si O O Si O Si Si O O Si O O O O Si Si O O O Si O Si O O O O O O O O Si O Si Si O Hf O O Hf O Hf O O Hf O Hf O O O O O Hf Hf O O Hf O O O O Hf O O Hf O O O O O O O Hf Hf O O O O Hf O Hf O Hf Hf O O Hf Hf Hf O O Hf O O Hf O Hf O O O O Hf O Hf O O O O O O Cs O Nb Nb Cs O O O O Nb O O O Nb O Cs Cs O", "tags": "01110001101101101001010101101101101111000100010111111011000110001001110122111111122221211221121121211211112212212122222112221121222221112211212111111111111111111111", "positions_angstrom": [[1.367, 3.552, 9.339], [1.457, 5.119, 11.49], [6.781, 5.013, 9.873], [4.633, 4.677, 12.943], [2.68, 0.043, 7.544], [1.785, 3.06, 7.842], [7.221, 2.867, 6.228], [5.354, 9.935, 13.034], [9.474, 0.26, 10.754], [1.906, 1.447, 7.776], [7.447, 0.987, 13.786], [4.362, 8.718, 12.551], [5.672, 4.278, 8.931], [1.019, 8.858, 14.913], [5.042, 7.314, 12.985], [3.459, 10.0, 8.89], [2.573, 3.007, 13.655], [0.466, 3.497, 6.917], [2.461, 7.602, 8.869], [1.19, 2.083, 13.288], [6.526, 1.433, 5.826], [1.003, 7.213, 15.124], [8.234, 2.994, 7.58], [7.988, 10.196, 10.668], [9.153, 5.465, 6.85], [5.573, 5.909, 12.398], [8.568, 2.101, 14.361], [6.089, 9.77, 7.06], [6.83, 0.66, 11.314], [6.166, 0.849, 12.754], [8.081, 5.749, 9.168], [10.141, 9.086, 11.036], [0.914, 2.501, 11.752], [5.876, 3.805, 6.44], [2.986, 8.904, 13.349], [0.072, 7.387, 11.223], [5.803, 5.981, 10.796], [1.738, 3.635, 10.899], [10.291, 7.312, 8.163], [7.688, 7.738, 7.638], [4.943, 3.433, 7.751], [8.439, 2.072, 15.937], [8.811, 6.591, 7.971], [9.366, 3.856, 6.697], [3.839, 0.305, 6.396], [3.944, 8.603, 11.012], [5.399, 0.698, 6.793], [3.321, 3.267, 11.165], [9.528, 5.184, 12.308], [7.053, 5.697, 13.052], [2.378, 6.662, 15.774], [0.34, 6.126, 12.135], [8.078, 4.562, 12.449], [5.242, 8.067, 8.85], [7.46, 4.052, 11.029], [1.819, 0.66, 13.763], [3.756, 8.474, 9.422], [8.5, 3.417, 5.308], [6.584, 8.789, 8.228], [5.057, 2.059, 12.882], [0.761, 6.544, 13.665], [1.533, 9.385, 7.247], [3.312, 3.668, 7.541], [7.314, 9.8, 9.277], [8.465, 8.734, 11.315], [0.505, 9.265, 9.64], [5.182, 1.82, 7.983], [1.533, 9.579, 13.546], [10.219, 2.076, 14.03], [3.913, 3.233, 12.681], [1.046, 8.33, 8.426], [0.44, 9.512, 12.419], [8.598, 9.026, 24.046], [5.1, -0.039, 25.573], [6.774, 3.975, 20.162], [1.646, -0.412, 20.378], [1.576, 8.765, 21.936], [5.036, 4.947, 20.38], [8.648, 8.713, 21.864], [5.067, 8.814, 21.863], [10.315, 2.093, 21.416], [10.345, 4.894, 23.764], [1.593, 3.774, 24.05], [3.348, -0.362, 23.761], [3.346, 4.885, 23.755], [3.242, 0.847, 19.848], [10.348, -0.357, 23.753], [5.062, 3.549, 21.935], [1.684, 4.792, 20.262], [6.848, 6.361, 25.146], [1.596, -0.04, 25.574], [10.242, 6.985, 16.135], [5.0, -0.326, 20.167], [1.593, 2.402, 25.524], [8.349, 0.09, 18.029], [6.311, 6.542, 19.589], [5.092, 2.403, 25.528], [8.744, 4.603, 19.873], [3.345, 2.359, 23.568], [8.497, 0.974, 21.283], [6.823, 2.258, 21.362], [8.595, 5.213, 25.58], [5.834, 2.083, 16.897], [10.518, 3.536, 19.965], [1.592, 6.243, 21.7], [1.601, 0.986, 21.805], [10.346, 7.616, 23.567], [6.846, 7.614, 23.563], [6.847, 7.51, 21.424], [10.347, 6.364, 25.152], [5.097, 5.212, 25.569], [5.074, 6.281, 21.822], [10.348, 2.367, 23.566], [4.634, 6.79, 17.596], [3.348, 6.358, 25.143], [3.347, 7.611, 23.559], [10.348, 1.11, 25.148], [6.848, -0.358, 23.756], [6.848, 1.108, 25.151], [3.359, 2.178, 21.457], [10.456, 8.696, 19.929], [8.598, -0.04, 25.574], [1.597, 9.025, 24.045], [3.347, 1.108, 25.152], [10.286, 7.351, 21.478], [1.632, 3.507, 21.899], [8.596, 7.655, 25.52], [3.329, 7.471, 21.475], [5.096, 7.653, 25.517], [8.599, 2.402, 25.522], [5.096, 3.77, 24.049], [6.848, 4.889, 23.758], [8.597, 3.777, 24.052], [3.424, 3.648, 20.021], [6.835, 9.062, 20.062], [8.492, 6.227, 21.269], [1.599, 7.654, 25.518], [5.098, 9.024, 24.045], [5.114, 1.049, 21.684], [8.784, -0.546, 19.88], [1.599, 5.212, 25.575], [8.666, 3.45, 21.819], [6.842, 2.363, 23.571], [5.262, 9.518, 18.147], [1.435, 7.736, 18.076], [10.534, 0.725, 19.804], [0.581, 2.365, 17.242], [8.471, 8.086, 18.467], [2.775, 6.521, 17.697], [9.938, 7.054, 18.087], [8.278, 8.492, 14.234], [6.786, 7.769, 16.436], [3.322, 6.178, 19.821], [1.92, 4.931, 18.058], [8.898, 5.532, 18.003], [6.262, 7.95, 18.101], [6.423, 1.259, 19.549], [8.058, 3.437, 13.595], [3.314, 8.86, 20.013], [7.355, 1.7, 17.774], [8.365, 3.041, 18.518], [6.482, 4.835, 15.986], [3.96, 0.21, 15.988], [10.505, 6.084, 19.772]]}, "run_times": ["melt and quench of 2 cells with the learned potential PET-MAD, 64 runs (164 atoms): 2,175 to 7,073 s each on 4 vCPUs (AMD EPYC, Intel Xeon).", "r²SCAN relaxation, 127 runs (164 atoms): 113 to 1,420 s each on 16 vCPUs (AMD EPYC, Intel Xeon).", "HSE06 single point, 4 runs (164 atoms): 481 to 994 s each on 16 vCPUs (AMD EPYC, Intel Xeon)."]}